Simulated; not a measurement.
{"formula": "PtAs2", "space_group": "Pa-3", "property": "sound speeds, the Debye temperature, and rough estimates of the thermal conductivity", "method": {"name": "Christoffel's equation for sound, starting from the crystal as relaxed in PBE+D3", "program": "dft", "run_in": "PBE+D3", "by_quantity": ["Debye temperature, longitudinal speed of sound, transverse speed of sound: PBE+D3, from the elastic constants"], "in_general": "The elastic constants, from strained cells in the ground state's own method, give the speeds and the Debye temperature. Cahill's model gives the conductivity of a glass, and Slack's formula a rough one for the crystal, with no scattering calculated and the anharmonicity guessed from Poisson's ratio. In our test on 51 measured crystals, with r²SCAN's elastic constants, Slack's was typically off by a factor of 2.6, either way. The ground state's own program gives the stresses. Our own scripts fit the elastic constants to them, and apply the published formulas."}, "structure": {"cell": {"a": 5.991}, "sites": [["Pt", "4a", 0, 0, 0], ["As", "8c", 0.3832, 0.3832, 0.3832]], "relaxed_in": "PBE+D3", "starting_structure": "a measured one from the Crystallography Open Database"}, "values": {"longitudinal_sound_speed_of_a_polycrystal_in_km/s": 5.05, "shear_sound_speed_of_a_polycrystal_in_km/s": 2.91, "Debye_mean_of_the_sound_speeds_in_km/s": 3.21, "highest_sound_speed_in_any_direction_in_km/s": 5.47, "lowest_sound_speed_in_any_direction_in_km/s": 2.61, "acoustic_impedance_of_a_polycrystal_in_MRayl": 53.8, "Debye_temperature_from_the_elastic_constants_in_K": 365, "least_lattice_thermal_conductivity_at_300_K_by_Cahill's_model_in_W/(m_K)": 0.8, "lattice_thermal_conductivity_at_300_K_by_Slack's_formula_in_W/(m_K)": 13.2}, "notes_on_the_results": {"notes": ["Sound, from the elastic constants by the DFT code's PBE+D3: in a polycrystal 5.05 km/s lengthwise and 2.91 in shear, from a bulk modulus of 151 GPa, a shear modulus of 90.4 GPa and a density of 10.65 g/cm³. Its acoustic impedance is 53.8 MRayl.", "The three waves' speeds in km/s are 5.47, 2.61 and 2.61 along a. Over all directions they range from 2.61 to 5.47.", "Debye temperature: 365 K, from a mean speed of 3.21 km/s, which is over the single crystal's directions and weights the slowest waves most.", "Cahill's model gives 0.80 W/(m K) at 300 K for the conductivity that its lattice would have as a glass, which is roughly the least that it could have.", "Slack's formula gives 13 W/(m K) at 300 K, for 12 atoms in the primitive cell and a Grüneisen parameter of 1.51, which is only guessed from Poisson's ratio, 0.25. No scattering of phonons was calculated."]}, "run_times": {"this_calculation": ["PBE+D3 relaxation in a fixed cell for the elastic constants, 2 runs (12 atoms, 12×12×12 k-mesh, 4 steps): 2.4 to 4.0 min each on 16 vCPUs (Intel Xeon)."]}}